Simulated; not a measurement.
{"formula": "CsK2Na3Br6", "space_group": "C2/m", "property": "effective masses", "method": {"name": "r²SCAN+rVV10 without spin–orbit coupling or phonons, as the bare bands' conductivity masses, averaged over each edge's carriers at 300 K", "program": "The DFT code and BoltzTraP2 26.3.1", "known_error": "In our tests against HSE06 with spin–orbit coupling, r²SCAN's mean masses were 8% off for the electrons of 12 semiconductors and 13% off for the holes of nine, which were mostly too light."}, "notes": ["A carrier's mass is the harmonic mean over directions.", "The distance to the next band is the least at one k-point, among the states within 0.1 eV of the edge.", "The remaining notes are on the crystal's structure and ground state.", "The gap of a halide in r²SCAN+rVV10 is typically 25 to 35% too narrow, by our tests."], "values": {"electron_mass_mₑ": 0.37, "electron_masses_by_direction_mₑ": {"at 5° from [10−1]": 0.36, "across that direction": 0.37}, "electron_density_of_states_mass_mₑ": 0.36, "effective_density_of_conduction_states_at_300_K_per_cm3": 5.4e+18, "conduction_bottom_at": "Γ", "distance_to_the_next_conduction_band_eV": 0.94, "hole_mass_mₑ": 2.5, "hole_masses_by_direction_mₑ": {"at 2° from c": 1.1, "along b": 4.0, "at 2° from the normal to the bc plane": 10}, "hole_density_of_states_mass_mₑ": 4.5, "effective_density_of_valence_states_at_300_K_per_cm3": 2.4e+20, "valence_top_at": "Γ", "distance_to_the_next_valence_band_eV": 0.0}, "structure": {"cell": {"a": 19.7, "b": 4.42, "c": 9.118, "beta": 104.96}, "sites": [["Cs", "2a", 0, 0, 0], ["K", "4i", 0.3326, 0, 0.6652], ["Na", "2c", 0, 0, 0.5], ["Na", "4i", 0.3333, 0, 0.1728], ["Br", "4i", 0.1619, 0, 0.5949], ["Br", "4i", 0.1794, 0, 0.0732], ["Br", "4i", 0.493, 0, 0.2853]], "relaxed_in": "r²SCAN+rVV10", "starting_structure": "a calculated one from the Alexandria database"}, "ground_state": {"method": "r²SCAN+rVV10", "program": "dft", "energy_above_hull_meV_per_atom": 43, "magnetic_order": "none"}, "run_times": {"this_property": ["r²SCAN+rVV10 single point with band energies, 6 runs (12 atoms, 24 k-points): from 8 s (bands at 50 k-points) to 19 s (bands at 320 k-points) on 16 vCPUs (Intel Xeon), summing to 70 s.", "BoltzTraP2, band interpolation and Boltzmann transport (12 atoms, 12 bands, 598 irreducible k-points): 29 s on 4 vCPUs (AMD EPYC).", "Together these used 21 vCPU-minutes."]}}